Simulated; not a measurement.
{"formula": "SrBi2O4", "space_group": "C2/m", "property": "quasiparticle band gap", "method": {"name": "G₀W₀ from r²SCAN, without phonons or spin–orbit coupling, but for the values that name the coupling", "program": "dft", "known_error": "In our tests on nine simple compounds of Tl, Pb or Bi, G₀W₀ from r²SCAN was 0.3 eV too wide on average with spin–orbit coupling."}, "notes": ["For the gap with spin–orbit coupling, each band edge is moved as the coupling moves it in r²SCAN.", "Excitons absorb light below this gap: by some tens of meV in a covalent semiconductor, by up to several tenths of an eV in an oxide, and by 1 to 4 eV where molecular ions or separate groups, such as NO₂⁻ or VO₄³⁻, hold them.", "The DFT code gives the quasiparticle levels, and our own scripts extrapolate them in plane waves and k-points and interpolate them onto a denser mesh of k-points.", "Coordinates of k are in the reciprocal axes of the conventional cell."], "structure": {"cell": {"a": 19.22, "b": 4.328, "c": 5.991, "beta": 93.55}, "sites": [["Sr", "4i", 0.2349, 0, 0.2605], ["Bi", "4i", 0.101, 0, 0.8121], ["Bi", "4i", 0.4248, 0, 0.7258], ["O", "4i", 0.0914, 0, 0.1713], ["O", "4i", 0.2056, 0, 0.8501], ["O", "4i", 0.3267, 0, 0.5764], ["O", "4i", 0.4057, 0, 0.0739]], "relaxed_in": "r²SCAN+rVV10", "starting_structure": "a calculated one from the Materials Project"}, "values": {"band_gap_eV": 4.21, "gap_type": "indirect", "valence_top_at": "Γ", "conduction_bottom_at": "near k = (0.05, 0.33, 0.5)", "least_direct_gap_eV": 4.32, "least_direct_gap_at": "near k = (0.17, 0.33, −0.5)", "numerical_error_eV": 0.08, "quasiparticle_weight_at_valence_top": 0.75, "quasiparticle_weight_at_conduction_bottom": 0.82, "gap_between_the_same_states_in_r²SCAN_eV": 3.1, "gap_between_the_same_states_with_bare_exchange_eV": 10.6, "band_gap_with_spin_orbit_eV": 4.04, "least_direct_gap_with_spin_orbit_eV": 4.14}, "ground_state": {"method": "r²SCAN+rVV10", "program": "dft", "energy_above_hull_meV_per_atom": 0, "band_gap_eV": 3.07, "band_gap_with_spin_orbit_eV": 2.9, "magnetic_order": "none"}, "notes_on_the_results": {"notes": ["G₀W₀ starts from r²SCAN without rVV10, whose gap on this structure is 3.10 eV.", "On 25 k-points, with the screening and the empty bands cut off at 100 eV, G₀W₀'s gap is an unconverged 3.86 eV. Extrapolating the mesh, from 15 and 25 points, changes that by +0.02 eV. Extrapolating the basis, by runs with harder PAW files and cutoffs of up to 260 eV on a coarser mesh, and by a remainder that is fitted to higher cutoffs in small cells, changes it by +0.34 eV. An edge lies between the mesh's points, where the correction is interpolated. The numerical error is about ±0.08 eV, mostly from the basis."]}, "run_times": {"this_property": ["G₀W₀@r²SCAN quasiparticle energies with their ground state, 3 runs (14 atoms): from 26 s (2×2×2 k-mesh, 629 bands, 100 eV screening cutoff) to 48 s (2×2×2 k-mesh, 688 bands, 105 eV screening cutoff) on 4 vCPUs (AMD EPYC), summing to 1.7 min.", "G₀W₀@r²SCAN quasiparticle energies with their ground state, 2 runs (14 atoms): 18 s (25 k-points, 629 bands, 100 eV screening cutoff) and 25 s (2×2×2 k-mesh, 1,277 bands, 165 eV screening cutoff) on 16 vCPUs (AMD EPYC).", "G₀W₀@r²SCAN quasiparticle energies with their ground state (14 atoms, 2×2×2 k-mesh, 2,448 bands, 260 eV screening cutoff): 98 s on 60 vCPUs (Intel Xeon).", "r²SCAN+rVV10 single point with band energies, 2 runs (14 atoms, 36 k-points): 8 s (bands at 3 k-points) and 10 s (bands at 9 k-points) on 4 vCPUs (AMD EPYC).", "r²SCAN single point, 2 runs (14 atoms): 7 s (36 k-points) and 18 s (160 k-points) on 4 vCPUs (AMD EPYC).", "r²SCAN single point with band energies (14 atoms, 36 k-points, bands at 94 k-points): 7 s on 16 vCPUs (AMD EPYC).", "r²SCAN single point with band energies, 3 runs (14 atoms, 36 k-points): from 8 s (bands at 3 k-points) to 13 s (bands at 32 k-points) on 4 vCPUs (AMD EPYC), summing to 32 s.", "r²SCAN+SOC single point with band energies (14 atoms, 36 k-points, with a search for the band edges over many further k-points): 18 s on 16 vCPUs (AMD EPYC).", "Together these used 2.1 vCPU-hours."]}}